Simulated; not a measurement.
{"series": "A molecule breaks one of a surface atom's bonds (the etchant: H₂O; the proton's relay: H₂O; the atom's end groups: H; the atom's bonds to the solid: 3; the kind of bond: one to the solid)", "what_changes": "the surface and its site, and where an atom has unlike bonds the one that breaks", "about": "These values are gathered from the members' own records, and the series may have further members that aren't given here. A pair of members is compared in the methods that have both. The methods disagree on it if two put it in opposite orders, each by more than any stated margin, and it's otherwise too close to tell if one is within that margin. Signs are counted likewise. A percentage is null where the mean size is within the margin. Agreement between methods doesn't show that they're right.", "quantities": [{"quantity": "the barrier from the lowest earlier minimum on the surface to the saddle, in eV", "methods_and_checks": ["Plane-wave PAW DFT on slabs in the DFT code, with no zero-point terms. A learned potential proposed the structures, r²SCAN+rVV10 converged them, and any other method is a single point on those. Where 17 saddles from the same search were set against experiments, mostly for small molecules on silicon and metals, r²SCAN+rVV10's energy from the gas was off by 0.38 eV on average (70% of their mean size), and too low in 16. Against seven measured activation energies of eliminations from silanes, halodisilanes and germanes in the gas, r²SCAN+rVV10 with zero-point terms was off by 0.18 eV on average (8%), and missed our mark on the changes between like reactions (0.28 eV off, or about 100% of their mean size). On those molecules ωB97M-V (7%) and CCSD(T) (5%) met our marks. The highest step of one atom's removal didn't predict the measured activation energies of eight whole etches of Si and SiO₂, and missed our mark. Three of those, all by halogens or their atoms, had a stage for which no path to a stable product was found, and the other five were off by 0.8 eV on average (about 80%). RPBE has no dispersion term, so can put a state that dispersion binds, as it does a large adsorbed molecule, far too high. The methods' agreement is therefore also counted without it. A value “on a cluster” is a hybrid's on the slab, corrected to the named method on a cluster that is cut from it, and so isn't independent of that hybrid's."], "members": [{"member": "Si(100)-(2×1), with one H on each dimer atom; site 1; (*Si)₂(*SiH)SiH; bond to *Si (a back bond)", "note": "Its own record lists a doubt.", "r²SCAN+rVV10": 1.62, "CCSD(T) on a cluster": 2.02, "HSE06-D3(BJ)": 1.69, "rev-vdW-DF2": 1.54, "RPBE": 1.72, "ωB97M-V": 1.91}, {"member": "Si(100)-(2×1), with one H on each dimer atom; site 1; (*Si)₂(*SiH)SiH; bond to *SiH (a dimer bond)", "note": "Its own record lists a doubt.", "r²SCAN+rVV10": 1.25, "CCSD(T) on a cluster": 1.52, "HSE06-D3(BJ)": 1.23, "rev-vdW-DF2": 1.16, "RPBE": 1.27, "ωB97M-V": 1.41}, {"member": "Si(111), with one H on each top Si atom; site 1; (*Si)₃SiH; bond to *Si (a back bond)", "r²SCAN+rVV10": 2.23, "CCSD(T) on a cluster": 2.67, "HSE06-D3(BJ)": 2.39, "rev-vdW-DF2": 2.18, "RPBE": 2.65, "ωB97M-V": 2.53}], "agreement": {"margin": 0.03, "all methods but CCSD(T) on a cluster and RPBE": {"on_each_member's_sign": {"agree": 3, "disagree": 0}, "on_each_pair's_order": {"agree": 3, "disagree": 0}}, "all methods": {"on_each_member's_sign": {"agree": 3, "disagree": 0}, "on_each_pair's_order": {"agree": 3, "disagree": 0}}, "HSE06-D3(BJ) against r²SCAN+rVV10": {"on_each_member's_sign": {"agree": 3, "disagree": 0}, "on_each_pair's_order": {"agree": 3, "disagree": 0}, "mean_difference": 0.07, "mean_absolute_difference_as_percent_of_the_mean_size": 4.9, "mean_absolute_difference_in_changes_between_members_as_percent_of_their_mean_size": 18.4}, "rev-vdW-DF2 against r²SCAN+rVV10": {"on_each_member's_sign": {"agree": 3, "disagree": 0}, "on_each_pair's_order": {"agree": 3, "disagree": 0}, "mean_difference": -0.0733, "mean_absolute_difference_as_percent_of_the_mean_size": 4.3, "mean_absolute_difference_in_changes_between_members_as_percent_of_their_mean_size": 4.1}, "ωB97M-V against r²SCAN+rVV10": {"on_each_member's_sign": {"agree": 3, "disagree": 0}, "on_each_pair's_order": {"agree": 3, "disagree": 0}, "mean_difference": 0.25, "mean_absolute_difference_as_percent_of_the_mean_size": 14.7, "mean_absolute_difference_in_changes_between_members_as_percent_of_their_mean_size": 14.3}, "CCSD(T) on a cluster against r²SCAN+rVV10": {"on_each_member's_sign": {"agree": 3, "disagree": 0}, "on_each_pair's_order": {"agree": 3, "disagree": 0}, "mean_difference": 0.37, "mean_absolute_difference_as_percent_of_the_mean_size": 21.8, "mean_absolute_difference_in_changes_between_members_as_percent_of_their_mean_size": 17.3}, "RPBE against r²SCAN+rVV10": {"on_each_member's_sign": {"agree": 3, "disagree": 0}, "on_each_pair's_order": {"agree": 3, "disagree": 0}, "mean_difference": 0.18, "mean_absolute_difference_as_percent_of_the_mean_size": 10.6, "mean_absolute_difference_in_changes_between_members_as_percent_of_their_mean_size": 40.8}}}, {"quantity": "the largest rise on the whole way from the reactants to the products, any desorption included, in eV", "methods_and_checks": ["Plane-wave PAW DFT on slabs in the DFT code, with no zero-point terms. A learned potential proposed the structures, r²SCAN+rVV10 converged them, and any other method is a single point on those. Where 17 saddles from the same search were set against experiments, mostly for small molecules on silicon and metals, r²SCAN+rVV10's energy from the gas was off by 0.38 eV on average (70% of their mean size), and too low in 16. Against seven measured activation energies of eliminations from silanes, halodisilanes and germanes in the gas, r²SCAN+rVV10 with zero-point terms was off by 0.18 eV on average (8%), and missed our mark on the changes between like reactions (0.28 eV off, or about 100% of their mean size). On those molecules ωB97M-V (7%) and CCSD(T) (5%) met our marks. The highest step of one atom's removal didn't predict the measured activation energies of eight whole etches of Si and SiO₂, and missed our mark. Three of those, all by halogens or their atoms, had a stage for which no path to a stable product was found, and the other five were off by 0.8 eV on average (about 80%). RPBE has no dispersion term, so can put a state that dispersion binds, as it does a large adsorbed molecule, far too high. The methods' agreement is therefore also counted without it. A value “on a cluster” is a hybrid's on the slab, corrected to the named method on a cluster that is cut from it, and so isn't independent of that hybrid's."], "members": [{"member": "Si(100)-(2×1), with one H on each dimer atom; site 1; (*Si)₂(*SiH)SiH; bond to *Si (a back bond)", "note": "Its own record lists a doubt.", "r²SCAN+rVV10": 1.62, "CCSD(T) on a cluster": 2.02, "HSE06-D3(BJ)": 1.69, "rev-vdW-DF2": 1.54, "RPBE": 1.85, "ωB97M-V": 1.91}, {"member": "Si(100)-(2×1), with one H on each dimer atom; site 1; (*Si)₂(*SiH)SiH; bond to *SiH (a dimer bond)", "note": "Its own record lists a doubt.", "r²SCAN+rVV10": 1.25, "CCSD(T) on a cluster": 1.52, "HSE06-D3(BJ)": 1.23, "rev-vdW-DF2": 1.16, "RPBE": 1.41, "ωB97M-V": 1.41}, {"member": "Si(111), with one H on each top Si atom; site 1; (*Si)₃SiH; bond to *Si (a back bond)", "r²SCAN+rVV10": 2.23, "CCSD(T) on a cluster": 2.67, "HSE06-D3(BJ)": 2.39, "rev-vdW-DF2": 2.18, "RPBE": 2.65, "ωB97M-V": 2.53}], "agreement": {"margin": 0.03, "all methods but CCSD(T) on a cluster and RPBE": {"on_each_member's_sign": {"agree": 3, "disagree": 0}, "on_each_pair's_order": {"agree": 3, "disagree": 0}}, "all methods": {"on_each_member's_sign": {"agree": 3, "disagree": 0}, "on_each_pair's_order": {"agree": 3, "disagree": 0}}, "HSE06-D3(BJ) against r²SCAN+rVV10": {"on_each_member's_sign": {"agree": 3, "disagree": 0}, "on_each_pair's_order": {"agree": 3, "disagree": 0}, "mean_difference": 0.07, "mean_absolute_difference_as_percent_of_the_mean_size": 4.9, "mean_absolute_difference_in_changes_between_members_as_percent_of_their_mean_size": 18.4}, "rev-vdW-DF2 against r²SCAN+rVV10": {"on_each_member's_sign": {"agree": 3, "disagree": 0}, "on_each_pair's_order": {"agree": 3, "disagree": 0}, "mean_difference": -0.0733, "mean_absolute_difference_as_percent_of_the_mean_size": 4.3, "mean_absolute_difference_in_changes_between_members_as_percent_of_their_mean_size": 4.1}, "ωB97M-V against r²SCAN+rVV10": {"on_each_member's_sign": {"agree": 3, "disagree": 0}, "on_each_pair's_order": {"agree": 3, "disagree": 0}, "mean_difference": 0.25, "mean_absolute_difference_as_percent_of_the_mean_size": 14.7, "mean_absolute_difference_in_changes_between_members_as_percent_of_their_mean_size": 14.3}, "CCSD(T) on a cluster against r²SCAN+rVV10": {"on_each_member's_sign": {"agree": 3, "disagree": 0}, "on_each_pair's_order": {"agree": 3, "disagree": 0}, "mean_difference": 0.37, "mean_absolute_difference_as_percent_of_the_mean_size": 21.8, "mean_absolute_difference_in_changes_between_members_as_percent_of_their_mean_size": 17.3}, "RPBE against r²SCAN+rVV10": {"on_each_member's_sign": {"agree": 3, "disagree": 0}, "on_each_pair's_order": {"agree": 3, "disagree": 0}, "mean_difference": 0.27, "mean_absolute_difference_as_percent_of_the_mean_size": 15.9, "mean_absolute_difference_in_changes_between_members_as_percent_of_their_mean_size": 26.5}}}, {"quantity": "the saddle's energy from the gas, in eV", "methods_and_checks": ["Plane-wave PAW DFT on slabs in the DFT code, with no zero-point terms. A learned potential proposed the structures, r²SCAN+rVV10 converged them, and any other method is a single point on those. Where 17 saddles from the same search were set against experiments, mostly for small molecules on silicon and metals, r²SCAN+rVV10's energy from the gas was off by 0.38 eV on average (70% of their mean size), and too low in 16. Against seven measured activation energies of eliminations from silanes, halodisilanes and germanes in the gas, r²SCAN+rVV10 with zero-point terms was off by 0.18 eV on average (8%), and missed our mark on the changes between like reactions (0.28 eV off, or about 100% of their mean size). On those molecules ωB97M-V (7%) and CCSD(T) (5%) met our marks. The highest step of one atom's removal didn't predict the measured activation energies of eight whole etches of Si and SiO₂, and missed our mark. Three of those, all by halogens or their atoms, had a stage for which no path to a stable product was found, and the other five were off by 0.8 eV on average (about 80%). RPBE has no dispersion term, so can put a state that dispersion binds, as it does a large adsorbed molecule, far too high. The methods' agreement is therefore also counted without it. A value “on a cluster” is a hybrid's on the slab, corrected to the named method on a cluster that is cut from it, and so isn't independent of that hybrid's."], "members": [{"member": "Si(100)-(2×1), with one H on each dimer atom; site 1; (*Si)₂(*SiH)SiH; bond to *Si (a back bond)", "note": "Its own record lists a doubt.", "r²SCAN+rVV10": 0.96, "CCSD(T) on a cluster": 1.38, "HSE06-D3(BJ)": 1.1, "rev-vdW-DF2": 0.99, "RPBE": 1.85, "ωB97M-V": 1.23}, {"member": "Si(100)-(2×1), with one H on each dimer atom; site 1; (*Si)₂(*SiH)SiH; bond to *SiH (a dimer bond)", "note": "Its own record lists a doubt.", "r²SCAN+rVV10": 0.59, "CCSD(T) on a cluster": 0.87, "HSE06-D3(BJ)": 0.64, "rev-vdW-DF2": 0.6, "RPBE": 1.41, "ωB97M-V": 0.73}, {"member": "Si(111), with one H on each top Si atom; site 1; (*Si)₃SiH; bond to *Si (a back bond)", "r²SCAN+rVV10": 1.74, "CCSD(T) on a cluster": 2.22, "HSE06-D3(BJ)": 1.93, "rev-vdW-DF2": 1.73, "RPBE": 2.67, "ωB97M-V": 2.05}], "agreement": {"margin": 0.03, "all methods but CCSD(T) on a cluster and RPBE": {"on_each_member's_sign": {"agree": 3, "disagree": 0}, "on_each_pair's_order": {"agree": 3, "disagree": 0}}, "all methods": {"on_each_member's_sign": {"agree": 3, "disagree": 0}, "on_each_pair's_order": {"agree": 3, "disagree": 0}}, "HSE06-D3(BJ) against r²SCAN+rVV10": {"on_each_member's_sign": {"agree": 3, "disagree": 0}, "on_each_pair's_order": {"agree": 3, "disagree": 0}, "mean_difference": 0.127, "mean_absolute_difference_as_percent_of_the_mean_size": 11.6, "mean_absolute_difference_in_changes_between_members_as_percent_of_their_mean_size": 12.2}, "rev-vdW-DF2 against r²SCAN+rVV10": {"on_each_member's_sign": {"agree": 3, "disagree": 0}, "on_each_pair's_order": {"agree": 3, "disagree": 0}, "mean_difference": 0.01, "mean_absolute_difference_as_percent_of_the_mean_size": 1.5, "mean_absolute_difference_in_changes_between_members_as_percent_of_their_mean_size": 3.5}, "ωB97M-V against r²SCAN+rVV10": {"on_each_member's_sign": {"agree": 3, "disagree": 0}, "on_each_pair's_order": {"agree": 3, "disagree": 0}, "mean_difference": 0.24, "mean_absolute_difference_as_percent_of_the_mean_size": 21.9, "mean_absolute_difference_in_changes_between_members_as_percent_of_their_mean_size": 14.8}, "CCSD(T) on a cluster against r²SCAN+rVV10": {"on_each_member's_sign": {"agree": 3, "disagree": 0}, "on_each_pair's_order": {"agree": 3, "disagree": 0}, "mean_difference": 0.393, "mean_absolute_difference_as_percent_of_the_mean_size": 35.9, "mean_absolute_difference_in_changes_between_members_as_percent_of_their_mean_size": 17.4}, "RPBE against r²SCAN+rVV10": {"on_each_member's_sign": {"agree": 3, "disagree": 0}, "on_each_pair's_order": {"agree": 3, "disagree": 0}, "mean_difference": 0.88, "mean_absolute_difference_as_percent_of_the_mean_size": 80.2, "mean_absolute_difference_in_changes_between_members_as_percent_of_their_mean_size": 9.6}}}, {"quantity": "the adsorption energy, in eV", "methods_and_checks": ["Plane-wave PAW DFT on slabs in the DFT code, with no zero-point terms. A learned potential proposed the structures, r²SCAN+rVV10 converged them, and any other method is a single point on those. Where 17 saddles from the same search were set against experiments, mostly for small molecules on silicon and metals, r²SCAN+rVV10's energy from the gas was off by 0.38 eV on average (70% of their mean size), and too low in 16. Against seven measured activation energies of eliminations from silanes, halodisilanes and germanes in the gas, r²SCAN+rVV10 with zero-point terms was off by 0.18 eV on average (8%), and missed our mark on the changes between like reactions (0.28 eV off, or about 100% of their mean size). On those molecules ωB97M-V (7%) and CCSD(T) (5%) met our marks. The highest step of one atom's removal didn't predict the measured activation energies of eight whole etches of Si and SiO₂, and missed our mark. Three of those, all by halogens or their atoms, had a stage for which no path to a stable product was found, and the other five were off by 0.8 eV on average (about 80%). RPBE has no dispersion term, so can put a state that dispersion binds, as it does a large adsorbed molecule, far too high. The methods' agreement is therefore also counted without it. A value “on a cluster” is a hybrid's on the slab, corrected to the named method on a cluster that is cut from it, and so isn't independent of that hybrid's."], "members": [{"member": "Si(100)-(2×1), with one H on each dimer atom; site 1; (*Si)₂(*SiH)SiH; bond to *Si (a back bond)", "note": "Its own record lists a doubt.", "r²SCAN+rVV10": -0.66, "CCSD(T) on a cluster": -0.63, "HSE06-D3(BJ)": -0.59, "rev-vdW-DF2": -0.56, "RPBE": 0.13, "ωB97M-V": -0.68}, {"member": "Si(100)-(2×1), with one H on each dimer atom; site 1; (*Si)₂(*SiH)SiH; bond to *SiH (a dimer bond)", "note": "Its own record lists a doubt.", "r²SCAN+rVV10": -0.66, "CCSD(T) on a cluster": -0.65, "HSE06-D3(BJ)": -0.59, "rev-vdW-DF2": -0.56, "RPBE": 0.13, "ωB97M-V": -0.68}, {"member": "Si(111), with one H on each top Si atom; site 1; (*Si)₃SiH; bond to *Si (a back bond)", "r²SCAN+rVV10": -0.49, "CCSD(T) on a cluster": -0.44, "HSE06-D3(BJ)": -0.46, "rev-vdW-DF2": -0.44, "RPBE": 0.02, "ωB97M-V": -0.48}], "agreement": {"margin": 0.03, "all methods but CCSD(T) on a cluster and RPBE": {"on_each_member's_sign": {"agree": 3, "disagree": 0}, "on_each_pair's_order": {"agree": 2, "disagree": 0, "too_close_to_tell": 1}}, "all methods": {"on_each_member's_sign": {"agree": 0, "disagree": 2, "too_close_to_tell": 1}, "on_each_pair's_order": {"agree": 0, "disagree": 2, "too_close_to_tell": 1}}, "HSE06-D3(BJ) against r²SCAN+rVV10": {"on_each_member's_sign": {"agree": 3, "disagree": 0}, "on_each_pair's_order": {"agree": 2, "disagree": 0, "too_close_to_tell": 1}, "mean_difference": 0.0567, "mean_absolute_difference_as_percent_of_the_mean_size": 9.4, "mean_absolute_difference_in_changes_between_members_as_percent_of_their_mean_size": 23.5}, "rev-vdW-DF2 against r²SCAN+rVV10": {"on_each_member's_sign": {"agree": 3, "disagree": 0}, "on_each_pair's_order": {"agree": 2, "disagree": 0, "too_close_to_tell": 1}, "mean_difference": 0.0833, "mean_absolute_difference_as_percent_of_the_mean_size": 13.8, "mean_absolute_difference_in_changes_between_members_as_percent_of_their_mean_size": 29.4}, "ωB97M-V against r²SCAN+rVV10": {"on_each_member's_sign": {"agree": 3, "disagree": 0}, "on_each_pair's_order": {"agree": 2, "disagree": 0, "too_close_to_tell": 1}, "mean_difference": -0.01, "mean_absolute_difference_as_percent_of_the_mean_size": 2.8, "mean_absolute_difference_in_changes_between_members_as_percent_of_their_mean_size": 17.6}, "CCSD(T) on a cluster against r²SCAN+rVV10": {"on_each_member's_sign": {"agree": 3, "disagree": 0}, "on_each_pair's_order": {"agree": 2, "disagree": 0, "too_close_to_tell": 1}, "mean_difference": 0.03, "mean_absolute_difference_as_percent_of_the_mean_size": 5.0, "mean_absolute_difference_in_changes_between_members_as_percent_of_their_mean_size": 23.5}, "RPBE against r²SCAN+rVV10": {"on_each_member's_sign": {"agree": 0, "disagree": 2, "too_close_to_tell": 1}, "on_each_pair's_order": {"agree": 0, "disagree": 2, "too_close_to_tell": 1}, "mean_difference": 0.697, "mean_absolute_difference_as_percent_of_the_mean_size": 115.5, "mean_absolute_difference_in_changes_between_members_as_percent_of_their_mean_size": 164.7}}}, {"quantity": "the reaction energy, in eV", "methods_and_checks": ["Plane-wave PAW DFT on slabs in the DFT code, with no zero-point terms. A learned potential proposed the structures, r²SCAN+rVV10 converged them, and any other method is a single point on those. Where 17 saddles from the same search were set against experiments, mostly for small molecules on silicon and metals, r²SCAN+rVV10's energy from the gas was off by 0.38 eV on average (70% of their mean size), and too low in 16. Against seven measured activation energies of eliminations from silanes, halodisilanes and germanes in the gas, r²SCAN+rVV10 with zero-point terms was off by 0.18 eV on average (8%), and missed our mark on the changes between like reactions (0.28 eV off, or about 100% of their mean size). On those molecules ωB97M-V (7%) and CCSD(T) (5%) met our marks. The highest step of one atom's removal didn't predict the measured activation energies of eight whole etches of Si and SiO₂, and missed our mark. Three of those, all by halogens or their atoms, had a stage for which no path to a stable product was found, and the other five were off by 0.8 eV on average (about 80%). RPBE has no dispersion term, so can put a state that dispersion binds, as it does a large adsorbed molecule, far too high. The methods' agreement is therefore also counted without it. A value “on a cluster” is a hybrid's on the slab, corrected to the named method on a cluster that is cut from it, and so isn't independent of that hybrid's."], "members": [{"member": "Si(100)-(2×1), with one H on each dimer atom; site 1; (*Si)₂(*SiH)SiH; bond to *Si (a back bond)", "note": "Its own record lists a doubt. It's to the lowest product found. The path's own is -0.06 eV in r²SCAN+rVV10. ", "r²SCAN+rVV10": -0.14, "CCSD(T) on a cluster": -0.1, "HSE06-D3(BJ)": 0.0, "rev-vdW-DF2": -0.09, "RPBE": 0.36, "ωB97M-V": -0.2}, {"member": "Si(100)-(2×1), with one H on each dimer atom; site 1; (*Si)₂(*SiH)SiH; bond to *SiH (a dimer bond)", "note": "Its own record lists a doubt. It's to the lowest product found. The path's own is -0.79 eV in r²SCAN+rVV10.", "r²SCAN+rVV10": -0.84, "CCSD(T) on a cluster": -0.82, "HSE06-D3(BJ)": -0.72, "rev-vdW-DF2": -0.77, "RPBE": -0.3, "ωB97M-V": -0.87}, {"member": "Si(111), with one H on each top Si atom; site 1; (*Si)₃SiH; bond to *Si (a back bond)", "r²SCAN+rVV10": 0.1, "CCSD(T) on a cluster": 0.18, "HSE06-D3(BJ)": 0.24, "rev-vdW-DF2": 0.16, "RPBE": 0.66, "ωB97M-V": 0.06}], "agreement": {"margin": 0.03, "all methods but CCSD(T) on a cluster and RPBE": {"on_each_member's_sign": {"agree": 2, "disagree": 0, "too_close_to_tell": 1}, "on_each_pair's_order": {"agree": 3, "disagree": 0}}, "all methods": {"on_each_member's_sign": {"agree": 2, "disagree": 1}, "on_each_pair's_order": {"agree": 3, "disagree": 0}}, "HSE06-D3(BJ) against r²SCAN+rVV10": {"on_each_member's_sign": {"agree": 2, "disagree": 0, "too_close_to_tell": 1}, "on_each_pair's_order": {"agree": 3, "disagree": 0}, "mean_difference": 0.133, "mean_absolute_difference_as_percent_of_the_mean_size": 37.0, "mean_absolute_difference_in_changes_between_members_as_percent_of_their_mean_size": 2.1}, "rev-vdW-DF2 against r²SCAN+rVV10": {"on_each_member's_sign": {"agree": 3, "disagree": 0}, "on_each_pair's_order": {"agree": 3, "disagree": 0}, "mean_difference": 0.06, "mean_absolute_difference_as_percent_of_the_mean_size": 16.7, "mean_absolute_difference_in_changes_between_members_as_percent_of_their_mean_size": 2.1}, "ωB97M-V against r²SCAN+rVV10": {"on_each_member's_sign": {"agree": 3, "disagree": 0}, "on_each_pair's_order": {"agree": 3, "disagree": 0}, "mean_difference": -0.0433, "mean_absolute_difference_as_percent_of_the_mean_size": 12.0, "mean_absolute_difference_in_changes_between_members_as_percent_of_their_mean_size": 3.2}, "CCSD(T) on a cluster against r²SCAN+rVV10": {"on_each_member's_sign": {"agree": 3, "disagree": 0}, "on_each_pair's_order": {"agree": 3, "disagree": 0}, "mean_difference": 0.0467, "mean_absolute_difference_as_percent_of_the_mean_size": 13.0, "mean_absolute_difference_in_changes_between_members_as_percent_of_their_mean_size": 6.4}, "RPBE against r²SCAN+rVV10": {"on_each_member's_sign": {"agree": 2, "disagree": 1}, "on_each_pair's_order": {"agree": 3, "disagree": 0}, "mean_difference": 0.533, "mean_absolute_difference_as_percent_of_the_mean_size": 148.1, "mean_absolute_difference_in_changes_between_members_as_percent_of_their_mean_size": 6.4}}}]}